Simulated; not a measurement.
{"material": "Pd(001) on HfO₂(101) (tetragonal zirconia structure)", "family": "metal films on oxides and halides", "design": {"metal": "Pd(001)", "substrate": "t-HfO2(101)"}, "interface": "Pd(001) on HfO₂(101) (tetragonal zirconia structure)", "metal_structure": "fcc", "model": "A clean film on a clean face, at 0 K. It is strained to a common cell with at least six of its atoms to a layer, and never to a smaller one or a multiple of that, even where the two lattices match, so it usually meets the face at many different sites. The work of adhesion is the work to part them, or twice the metal's surface energy if that is less. The contact angle follows from it by the Young–Dupré equation.", "method": "r²SCAN+rVV10 with PAW at 450 eV, in the DFT code. The learned potential PET-MAD searched for the face's reconstruction and the film's placing, and DFT relaxed the lowest that it found, with the ceramic's lower half held and the film's outer layers rigid. There is no dipole correction. Each material's crystal and surface energy, and an insulator's band edges, were calculated once beforehand, and aren't among this design's timed runs.", "check_against_measurements": {"summary": "The work of adhesion was compared with published wetting, mostly read at second hand (Harding 1970, Ogino 1973, Li 1992, Gladkikh 2015, and others). Nearly all is of liquid drops, whose works were divided by 0.78, the median ratio of the liquids' measured tensions to the calculated surface energies. On 46 pairs, changes were 0.73 J/m² off, against 0.84 for predicting none, but changes of substrate alone were no better than predicting none, and Fe, Co and Ni on silica came out about 1 J/m² too low. So the least change is supported only for a change of metal. A single contact angle, fitted to all pairs, does better, at 0.60. Pairs that reacted in the laboratory were left out, though some are allowed here, such as Ti on MgO. The angle was not scored, and the height and the barrier are unchecked. Three pairs that were found later, on Y₂O₃ and BaTiO₃, were missed by 0.4 to 0.6 J/m², and leave those figures nearly as they are. Only 16 of the listed crystals were compared, so the rest are unchecked, as are films of Sb, Bi and compounds.", "properties": {"work of adhesion": {"bar": "missed, with an error in a change of 0.73 J/m² where at most 0.45 was allowed, and 73% of signs right where 80% were needed", "least_change_taken_as_resolved": "0.8 J/m²"}}, "failed": {"a work of adhesion's change between two substrates": "an error in a change of 0.68 J/m², against a bar of 0.45 and 0.60 for predicting no change"}}, "work_of_adhesion_J_per_m2": 1.37, "work_to_part_J_per_m2": 1.37, "work_to_part_before_sides_relax_J_per_m2": 1.56, "work_to_part_by_PET_MAD_J_per_m2": 0.89, "given_back_as_sides_relax_J_per_m2": {"film": 0.04, "ceramic": 0.15}, "contact_angle_degrees": 110, "metal_surface_energy_J_per_m2": 2.1, "ceramic_surface_energy_mean_of_both_faces_J_per_m2": 1.57, "first_layer_above_highest_ceramic_atom_angstrom": 1.75, "first_layer_to_nearest_ceramic_atom": {"Pd–O": {"least_angstrom": 2.08, "mean_angstrom": 2.43, "film_atoms": 12, "film_atoms_near_the_least": 7, "near_means_within_angstrom": 0.35}, "Pd–Hf": {"least_angstrom": 2.8, "mean_angstrom": 3.04, "film_atoms": 12, "film_atoms_near_the_least": 8, "near_means_within_angstrom": 0.35}}, "in_the_top_angstrom_of_a_cell_of_the_bare_face": "2 O and 2 Hf", "area_angstrom2": 89.7, "film_principal_strains": [0.0456, -0.0557], "angle_as_laid_between_film_shortest_in_plane_bond_and_face_shortest_repeat_degrees": 23.8, "k_mesh": [4, 2, 1], "electron_barrier_with_HSE06_edges_eV": 2.92, "ceramic_HSE06_gap_on_its_mesh_eV": 6.36, "barrier_range_over_the_middle_atoms_eV": 0.31, "barrier_definition": "The bulk's HSE06 conduction edge, lined up on the electrostatic potential at the slab's middle atoms, less the slab's r²SCAN+rVV10 Fermi level. The range is the span of those atoms' line-ups. That span is between single sites of a thin, relaxed slab, and isn't the mean's error. In 173 test designs the innermost atoms alone moved the mean by at most about 0.25 eV.", "bulk_HSE06_and_r2SCAN_edges_seconds_on_16_CPUs": 11, "structure_relaxed_by_PET_MAD": {"cell_angstrom": [[-6.285, 0.0, 0.0], [0.0, -14.274, 0.0], [0.0, 0.0, 26.457]], "elements": ["O", "O", "O", "O", "O", "O", "O", "O", "Hf", "Hf", "Hf", "Hf", "Hf", "Hf", "Hf", "Hf", "O", "O", "O", "O", "O", "O", "O", "O", "O", "O", "O", "O", "O", "O", "O", "O", "Hf", "Hf", "Hf", "Hf", "Hf", "Hf", "Hf", "Hf", "O", "O", "O", "O", "O", "O", "O", "O", "O", "O", "O", "O", "O", "O", "O", "O", "Hf", "Hf", "Hf", "Hf", "Hf", "Hf", "Hf", "Hf", "O", "O", "O", "O", "O", "O", "O", "O", "Pd", "Pd", "Pd", "Pd", "Pd", "Pd", "Pd", "Pd", "Pd", "Pd", "Pd", "Pd", "Pd", "Pd", "Pd", "Pd", "Pd", "Pd", "Pd", "Pd", "Pd", "Pd", "Pd", "Pd", "Pd", "Pd", "Pd", "Pd", "Pd", "Pd", "Pd", "Pd", "Pd", "Pd", "Pd", "Pd", "Pd", "Pd", "Pd", "Pd", "Pd", "Pd", "Pd", "Pd", "Pd", "Pd", "Pd", "Pd"], "positions_angstrom": [[-1.037, -9.108, 5.5], [-1.037, -5.54, 5.5], [-1.037, -1.971, 5.5], [-1.037, -12.677, 5.5], [-4.501, -10.75, 5.749], [-4.501, -7.182, 5.749], [-4.501, -3.613, 5.749], [-4.501, -0.045, 5.749], [-2.248, -10.643, 6.448], [-2.248, -7.074, 6.448], [-2.248, -3.506, 6.448], [-2.248, -14.212, 6.448], [-5.469, -8.986, 6.359], [-5.469, -5.418, 6.359], [-5.469, -1.849, 6.359], [-5.469, -12.555, 6.359], [-3.081, -8.916, 7.045], [-3.081, -5.347, 7.045], [-3.081, -1.778, 7.045], [-3.081, -12.484, 7.045], [-0.379, -10.83, 7.266], [-0.379, -7.262, 7.266], [-0.379, -3.693, 7.266], [-0.379, -0.125, 7.266], [-5.237, -9.038, 8.417], [-5.237, -5.47, 8.417], [-5.237, -1.901, 8.417], [-5.237, -12.607, 8.417], [-2.503, -10.706, 8.719], [-2.503, -7.137, 8.719], [-2.503, -3.569, 8.719], [-2.503, 0.0, 8.719], [-0.207, -10.706, 9.303], [-0.207, -7.137, 9.303], [-0.207, -3.569, 9.303], [-0.207, 0.0, 9.303], [-3.35, -8.922, 9.303], [-3.35, -5.353, 9.303], [-3.35, -1.784, 9.303], [-3.35, -12.49, 9.303], [-1.086, -8.932, 9.922], [-1.074, -5.37, 9.943], [-1.066, -1.807, 9.936], [-1.053, -12.516, 9.948], [-4.619, -10.781, 10.173], [-4.609, -7.21, 10.171], [-4.593, -3.619, 10.174], [-4.638, -0.094, 10.212], [-3.213, -8.964, 11.367], [-3.207, -5.394, 11.364], [-3.161, -1.815, 11.424], [-3.194, -12.516, 11.375], [-0.47, -10.706, 11.629], [-0.424, -7.175, 11.62], [-0.399, -3.612, 11.616], [-0.534, -14.338, 11.727], [-4.436, -10.757, 12.22], [-4.452, -7.162, 12.208], [-4.391, -3.634, 12.219], [-4.494, -0.022, 12.257], [-1.333, -8.947, 12.217], [-1.296, -5.395, 12.232], [-1.278, -1.905, 12.264], [-1.317, -12.495, 12.292], [-5.336, -8.946, 12.868], [-5.332, -5.392, 12.867], [-5.327, -1.857, 12.864], [-5.395, -12.509, 12.761], [-2.553, -10.711, 13.13], [-2.527, -7.143, 13.051], [-2.469, -3.705, 13.104], [-2.695, 0.152, 13.265], [-4.068, -4.949, 15.093], [-1.374, -3.673, 14.972], [-5.025, -2.502, 14.967], [-3.056, -7.353, 15.044], [-6.748, -6.1, 15.009], [-4.589, -10.83, 15.174], [-1.889, -9.696, 14.968], [-5.664, -8.477, 14.946], [-3.524, -13.195, 15.098], [-0.87, -12.075, 15.101], [-2.29, -15.537, 14.938], [-6.066, -14.402, 15.082], [-5.905, -4.302, 16.983], [-3.25, -3.125, 16.982], [-0.64, -1.934, 17.02], [-4.856, -6.706, 17.022], [-2.211, -5.515, 17.033], [-6.396, -10.261, 17.065], [-3.755, -9.049, 17.045], [-1.143, -7.906, 16.984], [-5.313, -12.656, 17.061], [-2.709, -11.438, 17.061], [-4.27, -15.043, 17.049], [-1.663, -13.831, 17.066], [-4.032, -4.912, 19.011], [-1.413, -3.723, 19.011], [-5.08, -2.533, 19.011], [-2.984, -7.291, 19.011], [-6.651, -6.102, 19.011], [-4.556, -10.86, 19.011], [-1.937, -9.67, 19.011], [-5.603, -8.481, 19.011], [-3.508, -13.239, 19.011], [-0.889, -12.049, 19.011], [-2.461, -15.618, 19.011], [-6.127, -14.428, 19.011], [-5.865, -4.317, 20.956], [-3.246, -3.128, 20.956], [-0.627, -1.938, 20.956], [-4.818, -6.696, 20.956], [-2.199, -5.507, 20.956], [-6.389, -10.265, 20.956], [-3.77, -9.076, 20.956], [-1.151, -7.886, 20.956], [-5.341, -12.644, 20.956], [-2.722, -11.455, 20.956], [-4.294, -15.023, 20.956], [-1.675, -13.834, 20.956]]}, "structure_relaxed_by_DFT": {"cell_angstrom": [[-6.285, 0.0, 0.0], [0.0, -14.274, 0.0], [0.0, 0.0, 26.457]], "elements": ["O", "O", "O", "O", "O", "O", "O", "O", "Hf", "Hf", "Hf", "Hf", "Hf", "Hf", "Hf", "Hf", "O", "O", "O", "O", "O", "O", "O", "O", "O", "O", "O", "O", "O", "O", "O", "O", "Hf", "Hf", "Hf", "Hf", "Hf", "Hf", "Hf", "Hf", "O", "O", "O", "O", "O", "O", "O", "O", "O", "O", "O", "O", "O", "O", "O", "O", "Hf", "Hf", "Hf", "Hf", "Hf", "Hf", "Hf", "Hf", "O", "O", "O", "O", "O", "O", "O", "O", "Pd", "Pd", "Pd", "Pd", "Pd", "Pd", "Pd", "Pd", "Pd", "Pd", "Pd", "Pd", "Pd", "Pd", "Pd", "Pd", "Pd", "Pd", "Pd", "Pd", "Pd", "Pd", "Pd", "Pd", "Pd", "Pd", "Pd", "Pd", "Pd", "Pd", "Pd", "Pd", "Pd", "Pd", "Pd", "Pd", "Pd", "Pd", "Pd", "Pd", "Pd", "Pd", "Pd", "Pd", "Pd", "Pd", "Pd", "Pd"], "positions_angstrom": [[-1.037, -9.108, 5.5], [-1.037, -5.54, 5.5], [-1.037, -1.971, 5.5], [-1.037, -12.677, 5.5], [-4.501, -10.75, 5.749], [-4.501, -7.182, 5.749], [-4.501, -3.613, 5.749], [-4.501, -0.045, 5.749], [-2.248, -10.643, 6.448], [-2.248, -7.074, 6.448], [-2.248, -3.506, 6.448], [-2.248, -14.212, 6.448], [-5.469, -8.986, 6.359], [-5.469, -5.418, 6.359], [-5.469, -1.849, 6.359], [-5.469, -12.555, 6.359], [-3.081, -8.916, 7.045], [-3.081, -5.347, 7.045], [-3.081, -1.778, 7.045], [-3.081, -12.484, 7.045], [-0.379, -10.83, 7.266], [-0.379, -7.262, 7.266], [-0.379, -3.693, 7.266], [-0.379, -0.125, 7.266], [-5.237, -9.038, 8.417], [-5.237, -5.47, 8.417], [-5.237, -1.901, 8.417], [-5.237, -12.607, 8.417], [-2.503, -10.706, 8.719], [-2.503, -7.137, 8.719], [-2.503, -3.569, 8.719], [-2.503, 0.0, 8.719], [-0.207, -10.706, 9.303], [-0.207, -7.137, 9.303], [-0.207, -3.569, 9.303], [-0.207, 0.0, 9.303], [-3.35, -8.922, 9.303], [-3.35, -5.353, 9.303], [-3.35, -1.784, 9.303], [-3.35, -12.49, 9.303], [-1.089, -8.933, 9.879], [-1.078, -5.37, 9.903], [-1.078, -1.808, 9.886], [-1.063, -12.518, 9.897], [-4.615, -10.769, 10.164], [-4.608, -7.211, 10.162], [-4.597, -3.622, 10.175], [-4.633, -0.096, 10.2], [-3.193, -8.956, 11.361], [-3.194, -5.4, 11.347], [-3.153, -1.827, 11.416], [-3.184, -12.514, 11.355], [-0.505, -10.713, 11.588], [-0.45, -7.178, 11.583], [-0.436, -3.614, 11.586], [-0.562, -14.347, 11.683], [-4.425, -10.768, 12.206], [-4.433, -7.176, 12.192], [-4.383, -3.643, 12.218], [-4.499, -0.029, 12.238], [-1.314, -8.948, 12.214], [-1.293, -5.405, 12.237], [-1.276, -1.907, 12.267], [-1.32, -12.502, 12.3], [-5.351, -8.955, 12.786], [-5.339, -5.405, 12.8], [-5.342, -1.862, 12.8], [-5.405, -12.516, 12.674], [-2.559, -10.725, 13.101], [-2.521, -7.133, 13.031], [-2.484, -3.73, 13.088], [-2.706, 0.154, 13.227], [-4.075, -4.935, 15.032], [-1.355, -3.656, 14.928], [-5.046, -2.504, 14.928], [-3.074, -7.345, 15.024], [-6.725, -6.084, 14.952], [-4.62, -10.842, 15.1], [-1.918, -9.689, 14.913], [-5.673, -8.476, 14.897], [-3.512, -13.175, 15.04], [-0.852, -12.047, 15.022], [-2.282, -15.523, 14.874], [-6.064, -14.385, 15.015], [-5.892, -4.287, 16.924], [-3.244, -3.102, 16.905], [-0.646, -1.925, 16.956], [-4.87, -6.7, 16.959], [-2.208, -5.492, 16.947], [-6.409, -10.248, 16.996], [-3.769, -9.051, 16.975], [-1.162, -7.892, 16.917], [-5.32, -12.641, 16.996], [-2.719, -11.438, 16.982], [-4.272, -15.021, 16.968], [-1.656, -13.816, 16.983], [-4.037, -4.901, 18.913], [-1.418, -3.712, 18.913], [-5.085, -2.522, 18.913], [-2.99, -7.28, 18.913], [-6.656, -6.091, 18.913], [-4.561, -10.849, 18.913], [-1.942, -9.659, 18.913], [-5.608, -8.47, 18.913], [-3.513, -13.228, 18.913], [-0.894, -12.038, 18.913], [-2.466, -15.607, 18.913], [-6.132, -14.417, 18.913], [-5.87, -4.306, 20.859], [-3.252, -3.117, 20.859], [-0.633, -1.927, 20.859], [-4.823, -6.685, 20.859], [-2.204, -5.496, 20.859], [-6.394, -10.254, 20.859], [-3.775, -9.064, 20.859], [-1.156, -7.875, 20.859], [-5.347, -12.633, 20.859], [-2.728, -11.444, 20.859], [-4.299, -15.012, 20.859], [-1.68, -13.823, 20.859]]}, "run_times": ["search of a film's placings with PET-MAD (120 atoms): 124 s on 16 vCPUs (AMD EPYC).", "r²SCAN+rVV10 relaxation of a slab, 5 runs (48 to 120 atoms): 41 to 423 s each on 16 vCPUs (AMD EPYC, Intel Xeon).", "r²SCAN+rVV10 levels of a slab (120 atoms): 157 s on 16 vCPUs (AMD EPYC)."]}